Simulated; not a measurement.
{"formula": "Fe2CoPt4Cu", "space_group": "P4mm", "property": "band gap", "method": {"name": "HSE06, without phonons or spin–orbit coupling", "program": "dft", "known_error": "In our tests HSE06 closed several narrow gaps, of up to 0.3 eV, and an optical one of 0.75 eV. A zero can also be false where the real crystal has a lower symmetry."}, "notes": ["The remaining notes are on the crystal's structure and ground state.", "r²SCAN puts the magnetic metals Cr, Fe and Co too low in energy beside many of their compounds, so one that has been made can seem unstable, most of all where that element is among its competing phases.", "r²SCAN can give a metal moments that are too large, or that the real one lacks, and can choose the wrong order."], "values": {"band_gap_eV": 0.0}, "structure": {"cell": {"a": 2.728, "c": 14.667}, "sites": [["Fe", "1a", 0, 0, 0], ["Fe", "1a", 0, 0, 0.2543], ["Co", "1a", 0, 0, 0.5065], ["Pt", "1b", 0.5, 0.5, 0.1275], ["Pt", "1b", 0.5, 0.5, 0.3813], ["Pt", "1b", 0.5, 0.5, 0.6272], ["Pt", "1b", 0.5, 0.5, 0.8763], ["Cu", "1a", 0, 0, 0.7513]], "relaxed_in": "r²SCAN", "starting_structure": "a calculated one, made by putting other elements into a structure from the Materials Project or the Crystallography Open Database and relaxing it with the learned potential PET-OMat"}, "ground_state": {"method": "r²SCAN", "program": "dft", "energy_above_hull_meV_per_atom": 53, "band_gap_eV": 0.0, "band_gap_with_spin_orbit_eV": 0.0, "magnetic_order": "ferromagnetic"}, "notes_on_the_results": {"notes": ["Neither spin has a gap at the Fermi level in HSE06."]}, "run_times": {"this_property": ["HSE06 single point with band energies (8 atoms, 162 k-points, bands at 12 k-points, spin-polarised): 7.0 min on 16 vCPUs (AMD EPYC).", "HSE06 single point (8 atoms, 162 k-points, spin-polarised): 8.4 min on 16 vCPUs (AMD EPYC).", "Together these used 4.1 vCPU-hours."]}}